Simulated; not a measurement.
{"formula": "Ag2CdSiTe4", "space_group": "I-42m", "property": "point defect", "of": {"defect": "Te vacancy"}, "method": {"name": "DD-RSH-CAM supercell at one k-point, with the atoms held where r²SCAN+rVV10 left them after a search in PBEsol, and corrected for its size", "program": "VASP 6.6.1, with our DFT code for the band gap and the permittivities, and pydefect 0.10.1 for the correction", "known_error": "Seven anion vacancies' levels were 0.2 eV from measured ones on average."}, "notes": ["Charges from +2 to −2 were calculated, in a supercell of 48 atoms whose images lie 11.7 Å apart. There, at one mean-value k-point, away from Γ, VASP relaxed 13 defect structures with PBEsol, and then, with r²SCAN+rVV10, the best at each charge that the defect held. A relaxation stops, often at its first step in the second functional, once it is predicted to gain under 4 meV more in the first or 8 meV in the second, and that gain is counted. One that runs out of steps may have up to 50 meV left. The size correction (after Kumagai and Oba) uses a static permittivity of 11.0 to 12.1 by axis.", "Only the nearest neighbours are listed, so longer bonds may be left out.", "The remaining notes are on the crystal's structure and ground state.", "r²SCAN+rVV10 puts Cu's and Ag's filled d levels too high, so such a compound's gap is typically 0.6 to 1.1 eV too narrow, and can close.", "With spin–orbit coupling a gap in r²SCAN+rVV10 is usually too narrow, so it needn't be nearer the real one than the gap without."], "caution": "Some of these results are doubtful; see the notes after them.", "structure": {"cell": {"a": 6.269, "c": 12.613}, "sites": [["Ag", "4d", 0, 0.5, 0.25], ["Cd", "2a", 0, 0, 0], ["Si", "2b", 0, 0, 0.5], ["Te", "8i", 0.2276, 0.2276, 0.3785]], "relaxed_in": "r²SCAN+rVV10", "starting_structure": "a calculated one, made by putting other elements into a structure from the Materials Project or the Crystallography Open Database and relaxing it with the learned potential PET-OMat"}, "values": {"host_band_gap_eV": 1.32, "stable_charges": null, "transition_levels": [{"charges": "+2/0", "above_valence_band_eV": null, "below_conduction_band_eV": null}, {"charges": "0/-1", "above_valence_band_eV": null, "below_conduction_band_eV": null}, {"charges": "-1/-2", "above_valence_band_eV": null, "below_conduction_band_eV": null}]}, "ground_state": {"method": "r²SCAN+rVV10", "program": "our DFT code", "energy_above_hull_meV_per_atom": 13, "magnetic_order": "none"}, "notes_on_the_results": {"notes": ["VASP then ran DD-RSH-CAM on five of the defect's structures and on the perfect cell, with the atoms held. Those are the states that were stable in r²SCAN or might become so, and the hybrid hasn't tested any other charge. The valence-band top is the perfect cell's highest level, moved by r²SCAN's step from its k-point to the true top, and the gap of 1.3 eV is DD-RSH-CAM's by our DFT code. These values leave out spin–orbit coupling, which narrows the ground state's gap by 0.19 eV. DD-RSH-CAM's share of exact exchange falls from 100% at short range to 11% at long range, which is the inverse of the crystal's electronic permittivity, and is half way between at 0.4 Å.", "The study in r²SCAN has these doubts. A separate search, for the crystal's neutral vacancies, which our DFT code relaxed from a learned potential's guesses, found this defect lower, with a formation energy at the valence-band top of 1.81 eV at a charge of 0. So which charges are stable isn't settled, nor is any level or energy that this undercuts. The hybrid ran only on its structures, so a level beside a charge of +2, 0 and −1 isn't settled here either.", "As the Fermi level rises through the gap, the defect's charge seems to go from +2 to 0, then −1, then −2. (+2/0) isn't settled, and came out 0.33 eV above the valence-band top and 1.00 eV below the conduction-band bottom. It takes more than one electron at once (negative U), and there the charge +1 lies 0.18 eV higher. (0/−1) isn't settled, and came out 0.68 eV above the valence-band top and 0.64 eV below the conduction-band bottom. (−1/−2) isn't settled, and came out 1.10 eV above the valence-band top and 0.22 eV below the conduction-band bottom.", "Counting from the valence-band top, the study from r²SCAN+rVV10's energies, in HSE06's gap of 1.1 eV, has (+2/0) at 0.18 eV; (0/−1) at 0.28 eV; (−1/−2) at 0.91 eV. That puts (+2/0) 0.93 eV, (0/−1) 0.83 eV and (−1/−2) 0.20 eV below HSE06's conduction-band bottom. Not all of that study's levels are settled.", "At a charge of +2, its nearest Si (at first 2.53 Å away) moves about 0.7 Å outwards, its 2 nearest Ag (at first 2.75 Å away) move about 0.7 Å outwards, and its nearest Cd (at first 2.86 Å away) moves about 0.75 Å outwards. At a charge of 0, its nearest Si (at first 2.53 Å away) moves about 0.5 Å inwards, its 2 nearest Ag (at first 2.75 Å away) move about 0.65 Å outwards, and its nearest Cd (at first 2.86 Å away) moves about 0.7 Å outwards. At a charge of −1, with one unpaired electron and 65% of the atoms' spin on one Si, one Cd, two Ag and three Te, one Ag atom nearby moves 2.1 Å towards the site, and then has 1 Si at 2.49 Å, 1 Ag at 2.77 Å, 1 Cd at 2.80 Å and 1 Te at 2.99 Å, while one other Ag atom moves 1.4 Å towards the site. At a charge of −2, one Ag atom nearby moves 2.1 Å towards the site, and then has 1 Si at 2.47 Å, 1 Cd at 2.73 Å, 1 Ag at 2.75 Å and 1 Te at 3.00 Å, while one other Ag atom moves 1.4 Å.", "That near the conduction-band bottom, and at so high a charge, (−1/−2) may not lie in the gap at all, given the error of the correction for the cell's size."]}, "run_times": {"this_property": ["Our DFT code, r²SCAN DFPT permittivity and Born charges with their ground state (8 atoms, 147 k-points, further k-points of its own for the field's response): 47 s on 16 vCPUs (AMD EPYC).", "Our DFT code, RPA@r²SCAN dielectric matrix at one q-point with its ground state (8 atoms, 4 k-points, 1,034 empty bands, 150 eV screening cutoff): 24 s on 16 vCPUs (AMD EPYC).", "Our DFT code, DD-RSH-CAM single point (8 atoms, 75 k-points): 57 s on 16 vCPUs (AMD EPYC).", "Our DFT code, DD-RSH-CAM's screened stand-in single point with band energies (8 atoms, 75 k-points, bands at 2 k-points): 97 s on 16 vCPUs (AMD EPYC).", "Our DFT code, r²SCAN single point, 2 runs (8 atoms): 8 s (36 k-points) and 8 s (147 k-points) on 4 vCPUs (AMD EPYC).", "Our DFT code, r²SCAN single point with band energies, 5 runs (8 atoms): from 7 s (5×5×5 k-mesh, bands at 11 k-points) to 16 s (5×5×5 k-mesh, bands at 61 k-points) on 4 vCPUs, summing to 55 s.", "Our DFT code, HSE06 single point with band energies (8 atoms, 75 k-points, bands at 2 k-points): 79 s on 16 vCPUs (AMD EPYC).", "Our DFT code, HSE06 single point (8 atoms, 75 k-points): 25 s on 16 vCPUs (Intel Xeon 6975P-C).", "Our DFT code, r²SCAN DFPT Γ-point phonons, permittivity and Born charges with their ground state (8 atoms, 147 k-points, further k-points of its own for the field's response): 4.5 min on 4 vCPUs (Intel Xeon 6975P-C).", "pydefect, finite-size charge corrections, 18 runs: 2 to 3 s each on 4 vCPUs, summing to 44 s.", "Its runs, timed or not, include those on the perfect crystal, and the semilocal search for the defect's structures."]}}